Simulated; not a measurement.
{"formula": "Na3BiO3", "space_group": "I-43m", "property": "relaxed structure and formation energy", "method": {"name": "r²SCAN", "program": "dft", "known_error": "On oxides and halides in our tests, it missed measured formation enthalpies by 0.07 eV per atom and volumes by 1% on average. Its competing phases and elements may have used one too. Put on one zero, their energies agreed within 0.13 meV per atom in nine of ten, but about one magnetic run in fifty ended in another state."}, "notes": ["A learned potential took the relaxation's first steps, and DFT finished it. No distortion of lower symmetry was looked for, except any that an order of spins or orbitals brings, so the crystal may be unstable against one.", "The values with spin–orbit coupling rest on a further run, with no atom moved. All the others leave it out. In our tests on four compounds of Pb, formation energies lay 0.12 eV per atom below measured enthalpies on average without the coupling, and 0.03 below with it.", "The hull is built from a list of measured and predicted phases of these elements, in the same method. Most of those were relaxed by a learned potential and then loosely by DFT, which in a few left the potential's cell as it was.", "Without spin–orbit coupling, which lowers free atoms of Tl, Pb, Bi and Po, the cohesive energy is too high.", "The formation energy is relative to bcc Na, rhombohedral Bi and O₂ molecules.", "With spin–orbit coupling a gap in r²SCAN is usually too narrow, so it needn't be nearer the real one than the gap without."], "structure": {"cell": {"a": 9.606}, "sites": [["Na", "24g", 0.1229, 0.1229, 0.4021], ["Bi", "8c", 0.3575, 0.3575, 0.3575], ["O", "24g", 0.1289, 0.1289, 0.6436]], "relaxed_in": "r²SCAN", "before_relaxation": {"source": "a calculated one from the Materials Project", "space_group": "I-43m", "cell": {"a": 9.593}, "sites": [["Na", "24g", 0.1232, 0.1232, 0.402], ["Bi", "8c", 0.3582, 0.3582, 0.3582], ["O", "24g", 0.1282, 0.1282, 0.6426]]}}, "values": {"formation_energy_eV_per_atom": -1.563, "energy_above_hull_meV_per_atom": 0, "cohesive_energy_eV_per_atom": 3.57, "band_gap_eV": 3.42, "gap_is_direct": false, "least_direct_gap_eV": 3.48, "density_g_per_cm3": 4.88, "volume_Å3_per_atom": 15.83, "magnetic_order": "none", "formation_energy_with_spin_orbit_eV_per_atom": -1.517, "band_gap_with_spin_orbit_eV": 3.25, "least_direct_gap_with_spin_orbit_eV": 3.31, "dimensions_of_bonding": 3, "is_polar": false, "nearest_neighbours_Å": {"Bi–O": 2.06, "Na–O": 2.32}, "neighbours": {"Na": "5 O (1 at 2.32, 2 at 2.41 and 2 at 2.46 Å) [NaO₅ square pyramid]", "Bi": "3 O at 2.06 Å [BiO₃ trigonal pyramid]", "O": "1 Bi at 2.06 Å and 5 Na (1 at 2.32, 2 at 2.41 and 2 at 2.46 Å)"}, "shortest_distances_of_other_pairs_Å": {"Na–Na": 3.02, "Na–Bi": 3.22, "Bi–Bi": 3.87}, "lowest_mixture_of_other_formulas": [{"formula": "Na4Bi2O5", "space_group": "P-1", "share_of_atoms": 0.786, "formation_energy_eV_per_atom": -1.52, "structure_is_from": "the Materials Project"}, {"formula": "Na2O", "space_group": "Fm-3m", "share_of_atoms": 0.214, "formation_energy_eV_per_atom": -1.356, "structure_is_from": "the Materials Project"}], "energy_above_that_mixture_meV_per_atom": -78}, "notes_on_the_results": {"notes": ["Through its 5 O, Na shares edges with 7 Na and 1 Bi, and corners with 6 Na (Na–O–Na 104 to 163°) and 3 Bi. Through its 3 O, Bi shares edges with 3 Na, and corners with 9 Na.", "Learned potentials relaxed some other structures of this formula and put them higher, and DFT didn't calculate them, so one may still be lower. The nearest are in space groups P-1 and P2_13, and are estimated to lie about 50 and 70 meV per atom higher.", "The relaxed crystal is itself among the listed phases, one from the Materials Project, and the Materials Project or the COD lists a sample in its space group.", "No moments survive from a start with parallel spins.", "The band gap is indirect, from Γ to H. The least direct gap lies at N.", "Without spin–orbit coupling, a wide gap in r²SCAN of an oxide of Bi is typically within about 10% of the measured edge of absorption."]}, "run_times": {"relaxation_and_ground_state": ["r²SCAN single point, 3 runs (28 atoms): from 15 s (3×3×3 k-mesh) to 30 s (3×3×3 k-mesh, spin-polarised) on 4 vCPUs (AMD EPYC), summing to 74 s.", "r²SCAN relaxation (28 atoms, 3×3×3 k-mesh, 6 steps): 29 s on 4 vCPUs (AMD EPYC).", "r²SCAN single point with band energies, 2 runs (28 atoms, 3×3×3 k-mesh): 12 s (bands at 22 k-points) and 15 s (bands at 27 k-points) on 16 vCPUs (AMD EPYC).", "r²SCAN+SOC single point with band energies, 2 runs (28 atoms, 3×3×3 k-mesh): 26 s (with a search for the band edges over many further k-points) and 28 s (bands at 9 k-points) on 16 vCPUs (AMD EPYC).", "Together these used 28 vCPU-minutes."]}}